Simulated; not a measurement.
{"formula": "BaPdIn4", "space_group": "Pmma", "property": "optical response and colour of a metal", "method": {"name": "r²SCAN", "program": "dft", "known_error": "In our tests on 21 metals, its reflectance near 633 nm missed the measured one by 4 percentage points in the median, but by 19 to 28 in copper, TiN and AuAl₂, and in an earlier test by 38 in VN."}, "notes": ["The spectrum is that of independent particles, without local fields or spin–orbit coupling. The free electrons' damping isn't calculated, but taken as 0.1 eV. The transitions between bands are smeared by 0.1 eV, and their lifetimes, which would smooth peaks and dips, are left out.", "A reflectance is a flat surface's at normal incidence, and the colour is that of its mirror reflection in daylight. They and ε are means over polarisations. The film is free-standing and has that mean ε, and the sunlight is AM1.5G. The sphere is far smaller than the wavelength, and a value for a range is a mean over photon energy.", "The lowest plasmon is taken as the first energy at which ε₁ rises through zero with an ε₂ under 2, or under 5 if that zero is sharp. The strongest peak of energy loss can lie far higher. Over 8 eV ε₁ often grazes zero, so the plasmon can be many eV wide, and another zero could have counted. Its energy hasn't been tested against measurement."], "caution": "The crystal's structure or ground state is in some doubt; see the notes after the results.", "structure": {"cell": {"a": 8.628, "b": 4.449, "c": 8.313}, "sites": [["Ba", "2e", 0.25, 0, 0.4014], ["Pd", "2e", 0.25, 0, 0.8189], ["In", "2a", 0, 0, 0], ["In", "2f", 0.25, 0.5, 0.0627], ["In", "4j", 0.0659, 0.5, 0.7154]], "relaxed_in": "r²SCAN", "starting_structure": "a calculated one from the Alexandria database"}, "values": {"unscreened_plasma_energy_of_free_electrons_eV": 4.09, "least_unscreened_plasma_energy_over_polarisations_eV": 3.66, "polarisation_of_plasmon_and_onset": "along b", "lowest_plasmon_eV": 10.89, "interband_onset_eV": null, "reflectance_percent": {"450 nm": 65, "550 nm": 66, "633 nm": 65, "650 nm": 64}, "permittivity_at_633_nm": {"ε1": -8.3, "ε2": 26}, "interband_ε2": {"0.5 eV": 40, "0.75 eV": 40, "1 eV": 45, "1.25 eV": 41, "1.5 eV": 36, "2 eV": 25, "3 eV": 10, "5 eV": 4.7}, "plasmonic_quality_−ε1/ε2_at_633_nm": 0.32, "colour_CIELAB": {"L*": 85, "a*": -1, "b*": 0, "C*": 1}, "sunlight_absorbed_by_an_opaque_piece_percent": 35, "daylight_through_a_10_nm_film_percent": 18, "width_of_hyperbolic_range_eV": 0.0, "absorption_of_a_small_sphere_in_water_um2_per_um3": {"400 to 700 nm": 14, "700 to 1350 nm": 4.0}, "mean_interband_ε2_from_800_to_2500_nm": 40}, "ground_state": {"method": "r²SCAN", "program": "dft", "energy_above_hull_meV_per_atom": 45, "magnetic_order": "none"}, "notes_on_the_results": {"notes": ["The free electrons' plasma energy is 4.09 eV (4.2 along a, 4.4 along b and 3.7 along c). The plasmon is given for light polarised along b, where the crystal conducts best. That polarisation's ε₁ first rises through zero at 1.07 eV, but with an ε₂ of 30 that is too damped to count as a plasmon. The lowest zero that is sharp, or has little loss, is the plasmon at 10.89 eV.", "Up to 8 eV, the mean ε₂ of the transitions between bands has a local peak of 45 at 1.0 eV. For light polarised along b, the ε₂ of the transitions between bands is already over 1 at 0.3 eV, the lowest energy that is looked at, so no onset is given. A clear window, in which it stays under 1 just above the plasmon, is looked for only where the plasmon lies under 5 eV.", "At 633 nm, by axis, ε is −17 + 24i along a, 0.74 + 24i along b and −8.4 + 30i along c. Depending on the polarisation, it reflects 72% along a, 56% along b and 65% along c, a contrast of 16 points.", "The absorption of a small sphere of it in water has no strong, clear peak between 0.5 and 5 eV, but rises to 113 μm² per μm³ by 5 eV. The sphere's plasmon needs ε₁ near −3.5 and a small ε₂.", "From 0.58 eV to 1.06 eV, ε₁ is negative for one polarisation and positive for another, and that is the widest of several such stretches. But to count as hyperbolic it has to be larger in size than ε₂ in both, and no such range is 0.05 eV wide. Within that stretch it comes nearest at 0.80 eV, where ε is 11 + 55i along a, −8.6 + 32i along b and 11 + 42i along c.", "The remaining notes are on the crystal's structure and ground state.", "Another structure of this formula, one built by analogy with a form of SrPdIn₄, in space group Cmcm, lies 17 meV per atom below the crystal."]}, "run_times": {"this_property": ["r²SCAN single point with independent-particle optics (12 atoms, 192 k-points, 96-point k-mesh for the optics, 190 bands, k·p interpolation between the k-points): 4.1 min on 4 vCPUs (Intel Xeon)."]}}